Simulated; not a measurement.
{"formula": "DyPt2Ge2", "space_group": "P4/nmm", "property": "optical response and colour of a metal", "method": {"name": "r²SCAN", "program": "our DFT code", "known_error": "In our tests on 21 metals, its reflectance near 633 nm missed the measured one by 4 percentage points in the median, but by 19 to 28 in copper, TiN and AuAl₂, and in an earlier test by 38 in VN."}, "notes": ["The spectrum is that of independent particles, without local fields or spin–orbit coupling. The free electrons' damping isn't calculated, but taken as 0.1 eV. The transitions between bands are smeared by 0.1 eV, and their lifetimes, which would smooth peaks and dips, are left out.", "A reflectance is a flat surface's at normal incidence, and the colour is that of its mirror reflection in daylight. They and ε are means over polarisations. The film is free-standing and has that mean ε, and the sunlight is AM1.5G. The sphere is far smaller than the wavelength, and a value for a range is a mean over photon energy.", "The 4f electrons of Dy are held in the core, so every transition from or to them is missing.", "The lowest plasmon is taken as the first energy at which ε₁ rises through zero with an ε₂ under 2, or under 5 if that zero is sharp. The strongest peak of energy loss can lie far higher. Over 8 eV ε₁ often grazes zero, so the plasmon can be many eV wide, and another zero could have counted. Its energy hasn't been tested against measurement.", "The remaining notes are on the crystal's structure and ground state.", "Dy is calculated as trivalent, with its 4f electrons held in the core, so their moment and levels are left out. Its PAW file is pslibrary's, regenerated with an added f projector that was set by agreement with VASP.", "The ground state's values with spin–orbit coupling are our DFT code's without it, plus the changes that VASP finds in r²SCAN, since our DFT code can't add it with our PAW files that hold 4f electrons in the core."], "structure": {"origin_choice": 2, "cell": {"a": 4.274, "c": 10.042}, "sites": [["Dy", "2c", 0.25, 0.25, 0.2485], ["Pt", "2a", 0.75, 0.25, 0], ["Pt", "2c", 0.25, 0.25, 0.6267], ["Ge", "2b", 0.75, 0.25, 0.5], ["Ge", "2c", 0.25, 0.25, 0.8669]], "relaxed_in": "r²SCAN", "starting_structure": "a calculated one from the Open Quantum Materials Database"}, "values": {"unscreened_plasma_energy_of_free_electrons_eV": 4.94, "least_unscreened_plasma_energy_over_polarisations_eV": 3.75, "polarisation_of_plasmon_and_onset": "across c", "lowest_plasmon_eV": 16.03, "interband_onset_eV": null, "reflectance_percent": {"450 nm": 39, "550 nm": 46, "633 nm": 56, "650 nm": 56}, "permittivity_at_633_nm": {"ε1": -4.4, "ε2": 14}, "interband_ε2": {"0.5 eV": 48, "0.75 eV": 32, "1 eV": 27, "1.25 eV": 21, "1.5 eV": 18, "2 eV": 13, "3 eV": 10, "5 eV": 8.0}, "plasmonic_quality_−ε1/ε2_at_633_nm": 0.31, "colour_CIELAB": {"L*": 75, "a*": 7, "b*": 11, "C*": 13}, "sunlight_absorbed_by_an_opaque_piece_percent": 42, "daylight_through_a_10_nm_film_percent": 39, "width_of_hyperbolic_range_eV": 0.0, "absorption_of_a_small_sphere_in_water_um2_per_um3": {"400 to 700 nm": 21, "700 to 1350 nm": 6.6}, "mean_interband_ε2_from_800_to_2500_nm": 28}, "ground_state": {"method": "r²SCAN", "program": "our DFT code", "energy_above_hull_meV_per_atom": 16, "magnetic_order_without_4f_moments": "none"}, "notes_on_the_results": {"notes": ["The free electrons' plasma energy is 4.94 eV (5.4 across c and 3.7 along c). The plasmon is given for light polarised across c, where the crystal conducts best. That polarisation's ε₁ first rises through zero at 2.35 eV, but with an ε₂ of 10 that is too damped to count as a plasmon. The lowest zero that is sharp, or has little loss, is the plasmon at 16.03 eV.", "For light polarised across c, the ε₂ of the transitions between bands is already over 1 at 0.3 eV, the lowest energy that is looked at, so no onset is given. A clear window, in which it stays under 1 just above the plasmon, is looked for only where the plasmon lies under 5 eV.", "At 633 nm, depending on the polarisation, it reflects 53% across c and 61% along c, a contrast of 8 points.", "Between 0.5 and 5 eV, a small sphere of it in water absorbs with its most prominent peak at 2.28 eV, where its cross-section for each volume is 26 μm² per μm³ and ε is −2.4 + 7.6i for the polarisation that absorbs most. By 5 eV that cross-section has risen further, to 51. The sphere's plasmon needs ε₁ near −3.5 and a small ε₂.", "From 5.57 eV to 6.44 eV, ε₁ is negative for one polarisation and positive for another, and that is the widest of several such stretches. But to count as hyperbolic it has to be larger in size than ε₂ in both, and no such range is 0.05 eV wide. Within that stretch it comes nearest at 5.80 eV, where ε is 2.0 + 7.7i across c and −0.77 + 7.7i along c.", "The remaining notes are on the crystal's structure and ground state.", "The crystal lies 16 meV per atom above another structure of this formula, one built by analogy with a form of LaPt₂Ge₂, in space group P2_1/c."]}, "run_times": {"this_property": ["Our DFT code, r²SCAN single point with independent-particle optics (10 atoms, 294 k-points, 84 empty bands): 25 min on 4 vCPUs (AMD EPYC)."]}}